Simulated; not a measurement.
{"defect": "a vacancy of O", "passivant": "Cl", "place": "5.5 Å into the amorphous HfO₂ from interface 1, amorphous HfO₂ under amorphous SiO₂", "stack": "amorphous HfO₂ on amorphous SiO₂", "series": ["the passivants of one O vacancy (at O189, a vacancy of O) in a stack of amorphous HfO₂ on amorphous SiO₂, by the passivant", "Cl at the O vacancy of amorphous HfO₂ in a stack of amorphous HfO₂ on amorphous SiO₂, by its depth at interface 1, amorphous HfO₂ under amorphous SiO₂"], "model": "The clean cell has 225 atoms and is 11.0 × 11.0 Å in the plane. It repeats 12 Å of amorphous HfO₂ and 12 Å of amorphous SiO₂, with no vacuum. The periodic stack has 12 Å of amorphous HfO₂ and 12 Å of amorphous SiO₂, with two abrupt interfaces and no hydrogen. Both glasses were melted and quenched together, with walls to keep their cations from mixing, on the learned potential NEP89, and then annealed on the learned potential PET-MAD, while a restraint kept the layers from polarising along the normal. This one was chosen from 12 that r²SCAN relaxed, by their energies, gaps, built-in fields and odd coordinations. r²SCAN aged it by keeping whichever of 441 local disturbances lowered it, and relaxed its atoms and its period at a fixed area. It is one model of many possible local structures.", "method": "Plane-wave PAW DFT in our DFT code, with waves that fade out about a cutoff of 510 eV and end at 561, the one k-point (¼, ¼, ¼) and 0.01 eV of Gaussian smearing. The meta-GGA r²SCAN and the screened hybrid HSE06 each relaxed all the atoms, at a fixed lattice. The learned potential PET-MAD, which knows no charge, relaxed 36 starts of the bare defect and 42 with the passivant, and proposed their forms. Rough neutral single points, and then the relaxed states' orbitals, suggested which charges could be stable with the Fermi level between about -0.2 and 5.8 eV on HSE06's scale below. No charge past ±4 was tried, nor past ±2 in a cell that differs from the clean one only by an O atom or an added H. r²SCAN relaxed the likeliest forms, and any that were built by rule, with the charge +2, +1, 0 or −1 when bare and +3, +2, +1, 0 or −1 with the passivant. In each charge that the bare defect or the passivated one held, it also relaxed any new form among the lowest two that another learned potential found from those forms and 32 or more distortions. For the bare and the passivated defect that search had two rounds, whose starts and forms are counted together, repeats included. The second had more and other distortions, and handed up to twice as many forms to r²SCAN. HSE06 relaxed the lowest of them, and further starts. Each charge's lowest state was then solved again with a free spin and a search for lower electronic states. A charge counts only if it stays at the defect, and its periodic images are removed by this study's own solution of Komsa and Pasquarello's model for layered dielectrics. The single points are only of the charges that HSE06 holds. So small a cell can't show a shallow level. A layer's band edges are calculated apart, in the same functional on a k-mesh, and lined up by the potential at its inner atoms. They are the bulk material's, and lack a thin layer's confinement, though a monolayer's are those of the lone sheet. A crystal's have r²SCAN's shift from spin–orbit coupling, which nothing else has, and a glass's lie in the tails of its bands. No energy has vibrations or temperature.", "known_errors": "Against 10 measured activation energies of H₂'s reaction with dangling bonds and of the H's loss, with zero-point terms, HSE06 was 0.35 eV off on average (16% of their size). That missed our marks, but beat predicting no change between like cases. The others' mean misses were: HISS 0.36 eV (17%), r²SCAN 0.39 eV (18%). At the Si and Ge of a channel, its barriers counted from H₂ in the gas were on average 0.33 eV too low (21%), and its energies to free an H atom 0.48 eV too high (18%). Some of the measured barriers count from H₂ dissolved in the oxide, which could move that first error by 0.1 eV (6%) either way. Those are all in Si, SiGe, SiC or SiO₂, and no other material's, passivant's or step's energy was checked. r²SCAN's anharmonic X–H stretches were on average 2.6% from 12 measured ones, some of them on free surfaces. That failed our check, as it did no better between like cases than predicting no change. Against 10 measured levels of dangling bonds at Si and SiC under SiO₂, HSE06 was 0.58 eV off on average (28% of the gap). That failed our check, as it did no better between like cases than predicting no change. On Si its +1/0 levels were on average 0.31 eV too low (28%), and its 0/−1 levels 0.13 eV too high (12%). On SiC those of a C adatom over a second-layer C, which may not be the measured centre, were 2.01 eV too high (62%). Against 46 measured levels of main-group defects in bulk crystals, placed in the middle of such stacks' channels, HSE06 gave a value for 43, and was 0.13 eV off on average (7% of the gap). That missed our marks, but beat predicting no change between like cases. Against 24 measured levels of transition metals placed likewise, HSE06 was 0.18 eV off on average (13% of the gap). That passed our check. Against 9 measured levels in insulators, which are less surely assigned, HSE06 gave a value for 7, and was 0.54 eV off on average (8% of the insulator's calculated gap), mostly too low. That missed our marks, but beat predicting no change between like cases. Against 36 measured valence offsets at insulators, HSE06 was 0.73 eV off on average (36% of their size), mostly too low. That missed our marks, but beat predicting no change between like cases. HSE06's isotropic hyperfine couplings were a median of 22% from 9 measured ones. That missed our marks, but beat predicting no change between like cases. This stack's HSE06 barrier for holes from amorphous HfO₂ into amorphous SiO₂, as a mean over its interfaces, is 0.37 eV (36%) under the median of 2 laboratories' measurements. A 4×4 k-mesh moved r²SCAN's formation energies of seven defects by up to 0.03 eV (about 1%) in a stack on Si that is 12 Å wide, and a Si vacancy's by 0.18 eV (about 5%) in one of 11 Å. The search for forms had one round unless the method says two, and it can miss a lower one, above all in a glass. After one round, a harder search put some charge over 0.1 eV lower in r²SCAN in 18 of 70 random defects, by 0.55 eV on average (19% of those formation energies) and up to 1.3. After two, a third round did so in 8 of 50 others, by 0.47 eV on average (23% of those formation energies) and up to 1.0. A state with fewer than two unpaired electrons had our DFT code's light search for lower electronic states, and its standard one lowered none of 180 such states. In 139 defects, VASP's r²SCAN levels on the same structures differed by 0.02 eV on average (0.8% of the first layer's HSE06 gap). In 73 cases drawn at random, a wider search from another seed found a passivated form over 0.1 eV lower in r²SCAN for 21, by up to 3.44 eV (74% of its binding energy). In 69 cases, VASP's r²SCAN binding energy on the same structures differed by 0.03 eV on average (0.5%).", "notes": ["Bare: No vacancy was annealed. An ionic glass can close up around an ionised one, so charge +2 may reach lower forms, which would raise its levels. In two bulk cells of amorphous IGZO, anneals gained 0.5 to 0.9 eV, though much of that may have been the glass's own ageing.", "With the passivant: In HSE06 these atoms have left their sites in the clean stack, by up to 1.7 Å: in charge +3 and −1, Cl226. The energies and levels of such a charge include that rearrangement.", "With the passivant: In charge −1 the atoms ended in different forms in HSE06 and r²SCAN, so part of their difference is one of structure.", "With the passivant: A level within about 1 eV of an edge of amorphous HfO₂ may be that of a carrier which the glass traps by itself, beside the defect.", "With the passivant: In charge −1 it lies 4.2 Å into the amorphous HfO₂ from interface 1, amorphous HfO₂ under amorphous SiO₂."], "conventions": "Edges, levels and orbitals count from each functional's own valence edge of amorphous HfO₂, where that layer comes nearest to the bare defect. A built-in field makes that edge vary with depth, which moves any energy that changes the charge. A binding energy is what it takes to remove the passivant, and a reaction energy is negative where passivation gives energy off. An energy at an edge or at mid-gap has the Fermi level there in amorphous HfO₂, and each defect in its lowest held charge. Atoms keep their numbers in the clean stack, added ones follow those, and z runs across the layers. Each near atom is at its periodic image nearest the defect, so a bond may cross the cell's edge. An IAO charge is an atom's charge in our DFT code's intrinsic atomic orbitals.", "band_edges_eV": {"HSE06": {"amorphous HfO₂": {"valence": 0.0, "conduction": 5.55}, "amorphous SiO₂": {"valence": -0.74, "conduction": 6.73}}, "HISS": {"amorphous HfO₂": {"valence": 0.0, "conduction": 6.36}, "amorphous SiO₂": {"valence": -0.85, "conduction": 7.69}}, "TASK": {"amorphous HfO₂": {"valence": 0.0, "conduction": 5.32}, "amorphous SiO₂": {"valence": -0.75, "conduction": 7.74}}, "r²SCAN": {"amorphous HfO₂": {"valence": 0.0, "conduction": 4.44}, "amorphous SiO₂": {"valence": -0.66, "conduction": 5.7}}}, "binding_energy_eV": {"against a free Cl atom": {"with both in charge +2": {"HSE06": 0.81, "HISS": 0.79, "r²SCAN": 1.3}, "with both in charge +1": {"HSE06": 4.04, "HISS": 4.15, "r²SCAN": 4.29}, "with both in charge 0": {"HSE06": 3.47, "HISS": 3.57, "r²SCAN": 3.81}, "at the valence edge": {"HSE06": 1.96, "HISS": 2.42, "r²SCAN": 1.36}, "at mid-gap": {"HSE06": 3.1, "HISS": 3.07, "r²SCAN": 3.59}, "at the conduction edge": {"HSE06": 3.94, "HISS": 4.1, "r²SCAN": 3.96}}}, "reaction_energy_at_mid-gap_eV": {"exchanging atoms with Cl₂ molecules": {"HSE06": -1.8, "HISS": -1.86, "r²SCAN": -2.29}, "from HCl, giving off 1/2 H₂": {"HSE06": -0.82, "HISS": -0.84, "r²SCAN": -1.32}}, "effect on the gap of amorphous HfO₂": {"bare, it has a deep level in the gap; with the passivant, it has a deep level in the gap": ["HSE06", "HISS", "TASK", "r²SCAN"]}, "lowest_held_charges_as_the_Fermi_level_rises_through_that_gap": {"bare": {"HSE06": ["+2", "+1", "0"], "HISS": ["+2", "+1", "0"], "TASK": ["+2", "+1", "0"], "r²SCAN": ["+2", "+1", "0"]}, "passivated": {"HSE06": ["+3", "+1", "0", "−1"], "HISS": ["+3", "+1", "0", "−1"], "TASK": ["+1", "−1"], "r²SCAN": ["+1", "0", "−1"]}}, "charge_transition_levels_eV": {"bare": {"+2/+1": {"HSE06": 3.72, "HISS": 4.26, "TASK": 3.23, "r²SCAN": 2.92}, "+1/0": {"HSE06": 4.35, "HISS": 4.97, "TASK": 4.1, "r²SCAN": 3.61}}, "passivated": {"+3/+2, which are never the lowest together in HSE06": {"HSE06": 1.15, "HISS": 1.62, "TASK": 0.0}, "+3/+1": {"HSE06": 0.82, "HISS": 1.26, "TASK": -0.05}, "+2/+1, which are never the lowest together in HSE06": {"HSE06": 0.49, "HISS": 0.9, "TASK": -0.09, "r²SCAN": -0.06}, "+1/0": {"HSE06": 4.92, "HISS": 5.55, "TASK": 4.58, "r²SCAN": 4.09}, "0/−1": {"HSE06": 5.08, "HISS": 5.83, "TASK": 4.24, "r²SCAN": 4.29}}}, "agreement_of_the_functionals": {"spread_of_the_binding_energy_at_mid-gap": "0.52 eV, or 17% of HSE06's binding energy", "all_give_the_reaction_with_the_elements_one_sign": true}, "bare_at_mid-gap_in_HSE06": [{"charge": "+2", "net_spin_moment_mu_B": 0, "atoms": [{"atom": "Hf37", "bonds_angstrom": {"O218": 1.916, "O73": 2.031, "O202": 2.054, "O181": 2.071, "O63": 2.103, "O184": 2.585}, "iao_charge": 1.55, "iao_charge_in_the_clean_stack": 1.55}, {"atom": "Hf33", "bonds_angstrom": {"O107": 2.021, "O195": 2.073, "O219": 2.086, "O106": 2.095, "O77": 2.116, "O215": 2.146}, "iao_charge": 1.52, "iao_charge_in_the_clean_stack": 1.56}, {"atom": "Hf7", "bonds_angstrom": {"O224": 2.0, "O108": 2.017, "O202": 2.021, "O219": 2.078, "O211": 2.195, "O184": 2.224}, "iao_charge": 1.48, "iao_charge_in_the_clean_stack": 1.49}], "distances_across_the_defect_angstrom": {"Hf37–Hf7": 3.24, "Hf33–Hf7": 3.79, "Hf37–Hf33": 4.46}, "largest_move_of_a_host_atom_angstrom": {"within 5 Å": 0.38, "beyond": 0.28}, "localised_orbitals": [{"eV": 4.68, "spin": "both", "filling": 0.0, "share_on_the_near_atoms": 0.82, "largest_shares": {"Hf37": 0.27, "Hf7": 0.17, "O202": 0.06, "O184": 0.06}}], "included_correction_for_periodic_images_eV": 0.04}], "passivated_in_HSE06": [{"charge": "+3", "net_spin_moment_mu_B": 0, "atoms": [{"atom": "Cl226", "bonds_angstrom": {"O119": 1.658, "Hf37": 2.864, "Hf33": 2.944}, "bond_angles_degrees": [99.4, 101.2, 102.0], "iao_charge": 0.41}, {"atom": "Hf27", "bonds_angstrom": {"O157": 1.938, "O81": 2.006, "O223": 2.034, "O178": 2.185, "O99": 2.291, "O105": 2.769}, "iao_charge": 1.67, "iao_charge_in_the_clean_stack": 1.65}, {"atom": "O70", "bonds_angstrom": {"Hf12": 2.096, "Hf13": 2.156, "Hf4": 2.204}, "bond_angles_degrees": [97.6, 100.7, 142.6], "iao_charge": -0.81, "iao_charge_in_the_clean_stack": -0.83}, {"atom": "Hf31", "bonds_angstrom": {"O105": 2.067, "O115": 2.077, "O187": 2.1, "O223": 2.148, "O103": 2.172, "O203": 2.188, "O85": 2.388}, "iao_charge": 1.58, "iao_charge_in_the_clean_stack": 1.58}, {"atom": "O89", "bonds_angstrom": {"Hf26": 1.986, "Hf2": 2.263, "Hf28": 2.273}, "bond_angles_degrees": [101.8, 108.1, 146.6], "iao_charge": -0.79, "iao_charge_in_the_clean_stack": -0.8}], "new_bonds_angstrom": {"Hf13–O70": 2.16, "Hf22–O216": 2.5, "Hf27–O105": 2.77, "Hf33–Cl226": 2.94, "Hf37–O184": 2.33, "Hf37–Cl226": 2.86, "O119–Cl226": 1.66}, "broken_bonds_angstrom": {"Hf27–O70": 2.97, "Hf31–O89": 2.84}, "largest_move_of_a_host_atom_angstrom": {"within 5 Å": 0.39, "beyond": 0.55}, "localised_orbitals": [{"eV": 3.74, "spin": "both", "filling": 0.0, "share_on_the_near_atoms": 0.88, "largest_shares": {"Cl226": 0.41, "O119": 0.24}}], "included_correction_for_periodic_images_eV": 0.06}, {"charge": "+2", "net_spin_moment_mu_B": 1, "atoms": [{"atom": "Cl226", "bonds_angstrom": {"Hf37": 2.584, "Hf33": 2.645, "Hf7": 2.708}, "bond_angles_degrees": [75.6, 86.7, 111.5], "iao_charge": -0.18}, {"atom": "O119", "bonds_angstrom": {"Hf34": 2.115, "Hf18": 2.192, "Hf6": 2.275}, "bond_angles_degrees": [95.7, 111.5, 118.8], "iao_charge": -0.47, "iao_charge_in_the_clean_stack": -0.73}], "new_bonds_angstrom": {"Hf7–Cl226": 2.71, "Hf33–Cl226": 2.64, "Hf37–Cl226": 2.58}, "largest_move_of_a_host_atom_angstrom": {"within 5 Å": 0.31, "beyond": 0.18}, "hirshfeld_spins": {"O119": 0.68}, "hyperfine_couplings_MHz": [{"atom": "O119", "isotope": "O-17", "isotropic": -61.8, "principal_values": [-295.1, 54.5, 55.2]}, {"atom": "Cl226", "isotope": "Cl-35", "isotropic": 33.7, "principal_values": [16.0, 16.1, 69.0]}, {"atom": "O98", "isotope": "O-17", "isotropic": -7.1, "principal_values": [-41.4, 10.0, 10.0]}, {"atom": "O171", "isotope": "O-17", "isotropic": -7.4, "principal_values": [-21.2, -0.6, -0.4]}], "localised_orbitals": [{"eV": 1.46, "spin": "down", "filling": 0.0, "share_on_the_near_atoms": 0.78, "largest_shares": {"O119": 0.62}}], "included_correction_for_periodic_images_eV": 0.03}, {"charge": "+1", "net_spin_moment_mu_B": 0, "atoms": [{"atom": "Cl226", "bonds_angstrom": {"Hf37": 2.525, "Hf7": 2.591, "Hf33": 2.62}, "bond_angles_degrees": [78.2, 88.7, 114.7], "iao_charge": -0.17}], "new_bonds_angstrom": {"Hf7–Cl226": 2.59, "Hf33–Cl226": 2.62, "Hf37–Cl226": 2.53}, "largest_move_of_a_host_atom_angstrom": {"within 5 Å": 0.3, "beyond": 0.15}, "included_correction_for_periodic_images_eV": 0.0, "near_atoms_angstrom": {"Cl226": [0.01, -0.04, 0.0], "Hf37": [-0.65, -0.03, -2.43], "Hf7": [1.98, 1.25, -1.07], "Hf33": [-0.62, 2.14, 1.32], "O224": [2.56, 0.4, 0.67], "O119": [-2.27, -1.3, 0.79], "O219": [0.9, 2.67, -0.05], "O107": [-2.36, 1.54, 0.41], "O181": [-1.21, -1.92, -1.75], "O184": [1.98, -0.98, -1.86], "O77": [-1.3, 0.49, 2.57], "O202": [0.8, 1.46, -2.68], "O73": [-2.61, 0.1, -1.94], "O163": [0.71, -3.27, -0.06], "O215": [1.13, 2.2, 2.57], "O193": [-0.39, -2.38, 2.68], "Hf18": [-3.21, -1.68, -0.99]}}, {"charge": "0", "net_spin_moment_mu_B": 1, "atoms": [{"atom": "Cl226", "bonds_angstrom": {"Hf37": 2.506, "Hf7": 2.573, "Hf33": 2.657}, "bond_angles_degrees": [78.8, 88.6, 117.5], "iao_charge": -0.17}, {"atom": "Hf33", "bonds_angstrom": {"O107": 2.123, "O215": 2.135, "O195": 2.14, "O219": 2.148, "O106": 2.173, "O77": 2.219, "Cl226": 2.657}, "iao_charge": 1.29, "iao_charge_in_the_clean_stack": 1.56}, {"atom": "Hf10", "bonds_angstrom": {"O179": 1.969, "O177": 2.058, "O91": 2.086, "O215": 2.141, "O195": 2.28, "O220": 2.517}, "iao_charge": 1.42, "iao_charge_in_the_clean_stack": 1.6}], "new_bonds_angstrom": {"Hf7–Cl226": 2.57, "Hf33–Cl226": 2.66, "Hf37–Cl226": 2.51}, "largest_move_of_a_host_atom_angstrom": {"within 5 Å": 0.38, "beyond": 0.12}, "hirshfeld_spins": {"Hf33": 0.35, "Hf10": 0.35}, "hyperfine_couplings_MHz": [{"atom": "Hf33", "isotope": "Hf-177", "isotropic": 62.9, "principal_values": [46.5, 53.5, 88.7]}, {"atom": "Hf10", "isotope": "Hf-177", "isotropic": 59.9, "principal_values": [44.0, 48.8, 87.0]}, {"atom": "O195", "isotope": "O-17", "isotropic": -11.7, "principal_values": [-21.9, -7.0, -6.3]}, {"atom": "O106", "isotope": "O-17", "isotropic": -7.5, "principal_values": [-14.6, -4.2, -3.6]}], "localised_orbitals": [{"eV": 4.09, "spin": "up", "filling": 1.0, "share_on_the_near_atoms": 0.42, "largest_shares": {"Hf10": 0.29, "Hf33": 0.29, "O195": 0.07, "O215": 0.07}}], "included_correction_for_periodic_images_eV": -0.02}, {"charge": "−1", "net_spin_moment_mu_B": 0, "atoms": [{"atom": "Cl226", "bonds_angstrom": {"Hf7": 2.689, "Hf33": 2.69, "Hf1": 2.864, "Hf23": 3.056}, "bond_angles_degrees": [72.0, 78.8, 81.5, 86.1, 86.3, 151.3], "iao_charge": -0.28}, {"atom": "Hf1", "bonds_angstrom": {"O210": 1.925, "O224": 1.96, "O47": 2.059, "O215": 2.117, "O43": 2.279, "Cl226": 2.864}, "iao_charge": 1.55, "iao_charge_in_the_clean_stack": 1.58}, {"atom": "O79", "bonds_angstrom": {"Hf3": 2.04, "Hf35": 2.059, "Hf6": 2.148}, "bond_angles_degrees": [103.8, 105.8, 120.4], "iao_charge": -0.74, "iao_charge_in_the_clean_stack": -0.74}, {"atom": "Hf2", "bonds_angstrom": {"O108": 2.023, "O103": 2.05, "O97": 2.063, "O89": 2.107, "O120": 2.114, "O211": 2.191}, "iao_charge": 1.53, "iao_charge_in_the_clean_stack": 1.54}, {"atom": "O105", "bonds_angstrom": {"Hf31": 2.051, "Hf39": 2.156, "Hf29": 2.234}, "bond_angles_degrees": [107.6, 111.3, 140.5], "iao_charge": -0.79, "iao_charge_in_the_clean_stack": -0.77}, {"atom": "Hf5", "bonds_angstrom": {"O218": 2.045, "O63": 2.115, "O183": 2.132, "O213": 2.16, "O54": 2.186, "O212": 2.215, "O214": 2.473}, "iao_charge": 1.61, "iao_charge_in_the_clean_stack": 1.62}, {"atom": "O170", "bonds_angstrom": {"Si138": 1.609, "Hf21": 1.994}, "bond_angles_degrees": [145.5], "iao_charge": -0.87, "iao_charge_in_the_clean_stack": -0.86}, {"atom": "Hf11", "bonds_angstrom": {"O181": 1.999, "O84": 2.03, "O163": 2.118, "O194": 2.142, "O204": 2.204, "O65": 2.21}, "iao_charge": 1.58, "iao_charge_in_the_clean_stack": 1.6}], "new_bonds_angstrom": {"Hf1–Cl226": 2.86, "Hf6–O79": 2.15, "Hf7–Cl226": 2.69, "Hf9–O100": 2.75, "Hf23–Cl226": 3.06, "Hf33–Cl226": 2.69, "Hf39–O105": 2.16}, "broken_bonds_angstrom": {"Hf1–O79": 3.09, "Hf2–O105": 2.95, "Hf5–O170": 2.88, "Hf11–O69": 2.97, "Hf28–O89": 3.35}, "largest_move_of_a_host_atom_angstrom": {"within 5 Å": 0.88, "beyond": 0.91}, "localised_orbitals": [{"eV": 4.4, "spin": "both", "filling": 1.0, "share_on_the_near_atoms": 0.82, "largest_shares": {"Hf37": 0.32, "Hf7": 0.31, "Cl226": 0.06, "O202": 0.05}}], "included_correction_for_periodic_images_eV": 0.02}], "higher_forms_with_the_passivant": {"charge +1": {"HSE06": [{"eV_higher": 0.03, "net_spin_moment_mu_B": 0, "new_bonds_angstrom": {"Hf1–O161": 2.39, "Hf6–O79": 2.17, "Hf7–Cl226": 2.54, "Hf23–O58": 2.57, "Hf33–Cl226": 2.7, "Hf37–Cl226": 2.6}, "broken_bonds_angstrom": {"Hf1–O43": 3.02, "Hf1–O79": 3.52}}], "r²SCAN": [{"eV_higher": 0.06, "net_spin_moment_mu_B": 0, "new_bonds_angstrom": {"Hf6–O79": 2.25, "Hf7–Cl226": 2.6, "Hf33–Cl226": 2.65, "Hf37–Cl226": 2.61}, "broken_bonds_angstrom": {"Hf1–O79": 3.0}}]}, "charge 0": {"HSE06": [{"eV_higher": 0.11, "net_spin_moment_mu_B": 1, "new_bonds_angstrom": {"Hf6–O79": 2.19, "Hf7–Cl226": 2.6, "Hf33–Cl226": 2.64, "Hf37–Cl226": 2.96}, "broken_bonds_angstrom": {"Hf1–O79": 3.02}}], "r²SCAN": [{"eV_higher": 0.04, "net_spin_moment_mu_B": 1, "new_bonds_angstrom": {"Hf6–O79": 2.18, "Hf7–Cl226": 2.62, "Hf33–Cl226": 2.65, "Hf37–Cl226": 3.03}, "broken_bonds_angstrom": {"Hf1–O79": 3.05}}]}, "charge −1": {"r²SCAN": [{"eV_higher": 0.36, "net_spin_moment_mu_B": 0, "new_bonds_angstrom": {"Hf7–Cl226": 2.57, "Hf33–Cl226": 2.72, "Hf37–Cl226": 2.48}}]}}, "charges_tried_and_not_held_with_the_passivant": {"r²SCAN": {"+3": "the charge or a change of bonds went elsewhere in the stack"}}, "run_times": ["r²SCAN relaxation in our DFT code, 12 runs (224 to 225 atoms): 72 to 264 s each on 16 vCPUs (AMD EPYC).", "search of the defect's forms with the learned potential PET-MAD, 4 runs (224 to 225 atoms): 144 to 241 s each on 16 vCPUs (AMD EPYC, Intel Xeon).", "r²SCAN single point with a search for lower states in our DFT code, 4 runs (224 to 225 atoms): 203 to 454 s each on 16 vCPUs (AMD EPYC).", "r²SCAN rough single points on the proposed forms in our DFT code, 6 runs (224 to 225 atoms): 117 to 197 s each on 16 vCPUs (AMD EPYC, AMD EPYC 9755, Intel Xeon 6975P-C).", "relaxations with a learned potential, and not DFT, 14 runs (224 to 225 atoms): 7 to 16 s each on one shared H100.", "HSE06 relaxation in our DFT code (225 atoms): 633 s on 16 vCPUs (AMD EPYC).", "HSE06 single point with a search for lower states in our DFT code, 4 runs (224 to 225 atoms): 48 to 54 s each on one H200.", "HSE06 relaxation in our DFT code, 8 runs (224 to 225 atoms): 20 to 61 s each on one H100.", "HSE06 relaxation in our DFT code, 3 runs (224 atoms): 20 to 87 s each on one H200.", "HISS single point with a search for lower states in our DFT code, 4 runs (224 to 225 atoms): 70 to 88 s each on one H200.", "TASK single point with a search for lower states in our DFT code, 3 runs (224 atoms): 20 to 40 s each on one H200.", "TASK single point with a search for lower states in our DFT code (225 atoms): 191 s on 16 vCPUs (AMD EPYC).", "r²SCAN relaxation in our DFT code, 22 runs (225 atoms): 14 to 36 s each on one H100.", "r²SCAN single point with a search for lower states in our DFT code, 5 runs (225 atoms): 15 to 25 s each on one H100.", "HSE06 single point with a search for lower states in our DFT code, 5 runs (225 atoms): 49 to 64 s each on one H100.", "HISS single point with a search for lower states in our DFT code, 5 runs (225 atoms): 65 to 83 s each on one H100.", "TASK single point with a search for lower states in our DFT code, 5 runs (225 atoms): 15 to 27 s each on one H100."]}